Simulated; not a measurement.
{"formula": "K2MnGeTe4", "space_group": "I-42m", "property": "magnetocrystalline anisotropy and orbital moments", "method": {"name": "r²SCAN with spin–orbit coupling, in the projected form, by second variation", "program": "dft", "known_error": "On insulators with first-row d³ or high-spin d⁵ ions in our tests, it missed the measured anisotropy by up to 0.35 meV per magnetic atom. On eight of those in the DFT code, second variation missed by up to 0.13 meV, which was half of that crystal's measured value, and gave the wrong sign for one with a tiny anisotropy. r²SCAN has no unique form for spins that can tilt. On 60 random magnets with small cells, in the DFT code but with older PAW data and coarser k-meshes, the spin–orbit part in its multicollinear form, which we trust less, differed from the projected form's by a median of 21%, and had the other sign for 6. In the projected form, second variation came within 10% of self-consistent runs for 56 of the 58 of those that had both."}, "notes": ["These values belong to the calculated collinear order, which may well not be the real one, and another order would have others.", "In the calculated order, spins are opposed in half of the Mn–Mn pairs at 6.98 Å and in all at 7.06 Å. The real crystal's pattern can be another.", "None of the insulators with first-row d³ or high-spin d⁵ ions that we set against measurement had a measured anisotropy over 0.3 meV per magnetic atom. Where the calculated one was larger, PBE and r²SCAN have differed by as much as a factor of two or three.", "The anisotropy is for 0 K, and includes the dipolar energy. We haven't tested the orbital moments against measurements.", "The remaining notes are on the crystal's structure and ground state.", "Without a U, the gap in r²SCAN+rVV10 of a compound with moments on an open d shell can be several times too narrow.", "With spin–orbit coupling a gap in r²SCAN+rVV10 is usually too narrow, so it needn't be nearer the real one than the gap without.", "r²SCAN+rVV10 can choose the wrong magnetic order, or give one to a crystal that really has none."], "values": {"anisotropy_constant_MJ_per_m3": -0.34, "anisotropy_energy_meV_per_magnetic_atom": -0.54, "easy_plane_at_right_angles_to": "c", "direction_is_clear_of_the_known_error": true, "orbital_moments_μB": {"spins along c": {"Mn": 0.023}, "spins along a": {"Mn": 0.027}}}, "structure": {"cell": {"a": 8.522, "c": 7.056}, "sites": [["K", "4c", 0, 0.5, 0], ["Mn", "2a", 0, 0, 0], ["Ge", "2b", 0, 0, 0.5], ["Te", "8i", 0.1685, 0.1685, 0.2668]], "relaxed_in": "r²SCAN+rVV10", "starting_structure": "a calculated one from the Alexandria database"}, "ground_state": {"method": "r²SCAN+rVV10", "program": "dft", "energy_above_hull_meV_per_atom": 0, "magnetic_order": "antiferromagnetic"}, "notes_on_the_results": {"notes": ["Spin–orbit coupling is added to the collinear state by second variation. In r²SCAN the spin moments within atomic spheres are Mn ±4.41 μB. Without spin–orbit coupling, and on a rough k-mesh, the gap is about 1.0 eV.", "The spins lie in the plane at right angles to c. Along c they cost 0.54 meV per magnetic atom more, so K = −0.338 MJ/m³. The order has less symmetry than the crystal, and this is for the domain whose spins are reversed by the shortest step along [111] and kept by that along [1 1 −1].", "In meV per magnetic atom, the energy along a less that along c is made of −0.53 from spin–orbit coupling in second variation and −0.01 from the dipolar fields between the atoms (without a sample's shape). Half the change in each element's spin–orbit energy is K +0.00, Mn +0.14, Ge −0.01, Te −0.65. That splits what two elements cause together equally between them, and would add up to the first part if second order were exact.", "Orbital moments are means over a site's atoms, projected on orthogonalised (Löwdin) atomic orbitals, in second variation, and positive where parallel to the atom's spin.", "The dipolar part is summed over the spin density of the run without spin–orbit coupling. It leaves out each atom's field on itself, taking an atom to be all the points that lie nearest to it.", "In its projected form, r²SCAN sees the spin density only along the direction that is being tested, so a tilt of the spins away from that direction has no exchange field.", "The finest k-mesh has 240 points, with a smearing of 0.05 eV. The directions are compared by their free energies at that smearing. The PAW data and the cutoff, of 528 eV, are the defaults of the DFT code."]}, "run_times": {"this_property": ["r²SCAN single point (16 atoms, 30 k-points, spin-polarised): 32 s on 8 vCPUs (Intel Xeon).", "NumPy and SciPy, dipolar sum over the spin density: 10 s on 8 vCPUs (Intel Xeon).", "r²SCAN single point with force-theorem magnetic anisotropy, continued from the converged state, 2 runs (16 atoms, 30 k-points, spin-polarised): 2.2 min and 7.5 min (240-point k-mesh for the non-self-consistent bands) on 8 vCPUs (Intel Xeon).", "Together these used 83 vCPU-minutes."]}}